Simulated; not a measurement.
{"material": "amorphous SiO₂/largely crystalline HfO₂ with an oxide layer of 50% Dy and 50% Ta", "family": "dipole layers between amorphous silica and largely crystalline hafnia", "design": {"dopant": "Ta", "codopant": "Dy", "share": 50}, "added_cations_1e14_per_cm2": {"Dy": 3.63, "Ta": 3.63}, "method": "Learned potentials made this structure. NEP89 quenched the two films, and PET-MAD relaxed them, and then, with every mass set to 25 u, melted the middle of the stack at 5000 K, held it at 3200 K for 4.5 ps, cooled it to 1400 K in 9 ps and then to 100 K, and relaxed it. r²SCAN in our DFT code at 500 eV (PAW, Γ point, dipole correction) then relaxed it for up to 12 steps, towards 0.12 eV/Å. Atoms tagged 0 stayed where the potentials put them, and those tagged 2 moved as one body. The undoped stacks' and crystalline oxides' values were calculated beforehand in our DFT code, with the same PAW files. A threshold shift is the vacuum step of a blank, which is the same stack with a layer of HfO₂, less this stack's. The learned potential is poor for open 4f shells, so it melted Y in place of Dy, and only the DFT relaxation tells the two apart. There Dy is trivalent, with its 4f electrons held in the core, so their levels are left out of the gap.", "check_against_measurements": "This method missed its check: for six elements, differences between mean shifts were 0.32 V off, where 0.25 was allowed and predicting no change gives 0.44. That supports a large change's direction, and not its size. The other quantities are unchecked. Measured with Dy alone, in other stacks: about −0.25 V from a 1 nm cap, of which an unknown share reached the interface (Van Elshocht et al., Journal of Vacuum Science and Technology B 27, 209, 2009).", "limits": "There is no silicon channel, gate metal or fixed charge, and the layer was put at the interface by hand. The potentials have no explicit long-range electrostatics. PET-MAD's energies favour large dipoles more than r²SCAN's do, so it probably exaggerates differences between layers. The slab's free faces can set its gap. The melt's height is fixed by an assumed volume for each oxide, which the added thickness mostly repeats.", "note": "This is one small glass. Its step scatters from glass to glass by 0.6 to 1.2 V, depending on the layer, so only the mean of many is a prediction. A state's shares are as our DFT code divides it among the atoms, and another division would give other shares.", "caution": "Some of these results are doubtful; see the notes after them.", "zero_of_the_shifts": "The blank only adds HfO₂ to HfO₂, which should shift nothing, yet its vacuum step lies 0.26 ± 0.05 V from that of the stack with no layer, for an unknown cause. So the zero of these shifts is unsure by about that much, and those from the blank were mostly more negative than the measured ones. This layer's mean shift is negative from the blank and positive from the stack with no layer, so the calculation doesn't show which way it moves a threshold.", "threshold_shift_of_all_cells_V": {"mean": -0.116, "standard_error": 0.074, "cells": 128, "mean_from_the_stack_with_no_layer": 0.149}, "r2SCAN": {"vacuum_step_hafnia_less_silica_eV": -2.586, "slab_gap_eV": 3.921, "highest_filled_state_shares": {"O": 0.96, "Si": 0.02, "Hf": 0.0, "Dy": 0.01, "Ta": 0.0}, "lowest_empty_state_shares": {"O": 0.36, "Si": 0.01, "Hf": 0.13, "Dy": 0.01, "Ta": 0.49}, "threshold_shift_V": 0.642, "largest_force_left_eV_per_angstrom": 0.107, "dopants": {"Dy": {"effective_coordination_number": 5.17, "oxygen_bond_angstrom": 2.22, "share_of_its_oxygens_on_Si": 0.4, "share_of_its_oxygens_on_Hf": 0.65}, "Ta": {"effective_coordination_number": 4.86, "oxygen_bond_angstrom": 1.925, "share_of_its_oxygens_on_Si": 0.5, "share_of_its_oxygens_on_Hf": 0.33}}, "Si_O_Si_bridges": 39, "oxygens_on_one_Si": 18, "O_O_bonds": 0}, "structure_from_the_learned_potentials": {"cell_angstrom": [10.5, 10.5, 30.0], "elements": "O O O O O Si Si O Si Si Si Si O O O O O O Si O O O Si O Si Si O Si Si O O O O O O Si O O O O Si O O O O Si Si Si O O O Si Si Si O O O O O O O Si O O O Si O O Si Si O O Hf Hf O Hf Hf O Hf O O O O O Hf O O O O Hf O O Hf Hf Hf Hf Hf O Hf O O Hf Hf O O O O O O O O Hf O O Hf O Hf O O O O O Hf O O Hf O O O O O Hf O O O O Hf O Hf O O O Hf O Dy O O O Ta O Ta O O O O O O O Ta Dy Ta O O O Dy Dy O O", "tags": "111000101010110100111100010011000101110011101011010100111101110001110000212121122211121111122121111122212111222222222221211111122122211121121222111111111111111111111111", "positions_angstrom": [[7.551, 0.986, 9.756], [1.361, 7.719, 10.087], [9.638, 6.368, 10.782], [3.056, 2.138, 5.481], [9.836, 2.84, 7.774], [6.588, 8.017, 8.73], [7.734, 7.078, 14.964], [6.633, 6.939, 7.526], [2.81, 8.234, 9.576], [5.746, 5.693, 7.038], [4.147, 4.718, 13.962], [9.728, 3.36, 6.219], [9.341, 9.872, 10.636], [4.941, 2.213, 17.213], [7.892, 8.933, 8.576], [3.333, 4.28, 12.682], [4.562, 0.267, 6.648], [6.863, 2.815, 7.714], [6.983, 4.364, 14.419], [9.397, 1.42, 12.298], [6.722, 1.854, 12.193], [6.592, 7.316, 10.171], [1.737, 2.535, 6.315], [1.404, 1.349, 7.391], [3.181, 6.99, 6.894], [0.614, 6.251, 10.202], [0.522, 5.616, 8.723], [4.098, 9.515, 7.515], [2.08, 1.208, 12.422], [4.975, 9.406, 13.101], [2.936, 9.624, 8.666], [5.341, 8.984, 8.404], [10.031, 4.957, 6.344], [1.033, 0.054, 11.96], [1.696, 6.51, 6.493], [10.254, 0.595, 11.163], [4.066, 3.57, 15.196], [3.669, 8.59, 10.923], [3.284, 7.019, 8.528], [5.412, 4.876, 8.4], [5.086, 2.326, 15.608], [0.31, 1.548, 9.955], [3.676, 6.131, 14.516], [1.871, 3.975, 7.083], [0.814, 4.602, 13.585], [6.883, 3.196, 6.119], [9.868, 2.529, 16.542], [1.723, 4.235, 12.34], [3.531, 8.483, 6.392], [1.604, 2.65, 11.926], [0.426, 2.668, 5.359], [4.387, 9.846, 11.665], [5.512, 3.273, 8.514], [0.095, 1.511, 8.346], [5.718, 4.837, 13.516], [8.071, 6.94, 13.418], [1.51, 5.209, 11.075], [7.414, 4.595, 18.994], [6.562, 4.777, 5.99], [5.531, 10.482, 10.725], [5.941, 10.233, 16.682], [8.468, 10.229, 9.298], [9.449, 0.382, 8.248], [4.343, 6.039, 6.314], [8.344, 2.953, 5.511], [6.314, 1.392, 10.704], [5.579, 2.688, 10.018], [9.269, 3.972, 17.025], [0.892, 5.282, 7.184], [4.426, 1.811, 6.272], [4.299, 2.592, 7.695], [5.72, 2.302, 5.424], [7.376, 1.823, 24.211], [0.368, 2.916, 20.566], [2.123, 0.68, 24.63], [0.145, 8.211, 20.454], [3.875, 1.83, 24.211], [5.58, 4.327, 20.943], [9.092, 0.529, 19.209], [2.12, 5.933, 24.638], [0.372, 3.083, 22.632], [9.123, 8.373, 24.58], [3.629, 4.32, 18.876], [2.147, 7.758, 17.73], [5.811, 0.596, 18.477], [5.628, 0.679, 24.634], [2.073, 9.229, 20.731], [4.046, 9.889, 19.024], [0.674, 4.033, 18.905], [7.258, 3.033, 20.328], [9.912, 1.307, 17.581], [0.37, 5.608, 22.824], [3.87, 7.083, 24.208], [2.054, 0.026, 19.018], [9.123, 9.741, 23.102], [2.004, 5.834, 18.795], [7.371, 8.47, 20.486], [3.606, 8.936, 15.426], [9.354, 5.247, 18.968], [8.805, 7.162, 19.83], [9.12, 5.931, 24.641], [0.372, 1.826, 24.211], [5.624, 9.744, 23.106], [7.471, 1.781, 18.657], [5.622, 5.935, 24.638], [0.57, 0.98, 19.993], [3.447, 6.669, 19.878], [9.261, 4.318, 20.856], [7.375, 0.358, 22.813], [5.622, 3.122, 24.586], [9.124, 3.118, 24.594], [2.122, 9.747, 23.102], [2.12, 8.374, 24.574], [0.372, 8.334, 22.621], [7.373, 7.08, 24.21], [0.372, 0.361, 22.816], [9.122, 4.49, 23.119], [7.382, 3.081, 22.632], [5.619, 8.376, 24.58], [0.784, 9.745, 15.641], [3.874, 8.335, 22.622], [7.277, 0.206, 14.224], [0.165, 8.122, 16.761], [2.094, 3.978, 21.09], [6.42, 8.009, 15.146], [4.101, 8.431, 20.457], [7.408, 9.786, 18.973], [7.378, 8.33, 22.624], [3.872, 5.608, 22.825], [2.804, 1.868, 19.371], [3.876, 0.361, 22.818], [5.623, 4.496, 23.116], [2.125, 3.121, 24.586], [0.895, 2.938, 16.115], [8.935, 1.888, 20.674], [0.674, 6.376, 20.17], [0.371, 7.082, 24.208], [9.15, 9.561, 20.973], [3.903, 3.126, 20.526], [9.122, 0.675, 24.632], [0.154, 9.287, 18.648], [7.375, 5.607, 22.824], [2.12, 4.494, 23.115], [3.875, 3.083, 22.629], [2.688, 3.033, 17.332], [5.687, 9.589, 21.085], [2.314, 5.239, 16.775], [5.488, 1.872, 20.17], [8.119, 1.835, 13.56], [8.934, 7.625, 15.892], [5.784, 9.753, 14.855], [9.15, 2.028, 15.146], [3.486, 0.686, 11.889], [8.127, 3.863, 13.401], [4.645, 6.626, 17.115], [5.852, 7.369, 19.934], [2.066, 1.173, 14.044], [10.482, 6.302, 17.664], [2.428, 10.457, 15.405], [7.748, 6.175, 11.512], [3.156, 7.038, 16.117], [2.494, 0.729, 17.084], [4.554, 0.973, 14.898], [6.549, 2.88, 15.077], [0.33, 5.092, 15.583], [5.43, 5.613, 18.874], [1.235, 7.146, 15.38], [7.377, 5.514, 15.475]]}, "structure_after_r2SCAN": {"cell_angstrom": [10.5, 10.5, 30.0], "elements": "O O O O O Si Si O Si Si Si Si O O O O O O Si O O O Si O Si Si O Si Si O O O O O O Si O O O O Si O O O O Si Si Si O O O Si Si Si O O O O O O O Si O O O Si O O Si Si O O Hf Hf O Hf Hf O Hf O O O O O Hf O O O O Hf O O Hf Hf Hf Hf Hf O Hf O O Hf Hf O O O O O O O O Hf O O Hf O Hf O O O O O Hf O O Hf O O O O O Hf O O O O Hf O Hf O O O Hf O Dy O O O Ta O Ta O O O O O O O Ta Dy Ta O O O Dy Dy O O", "tags": "111000101010110100111100010011000101110011101011010100111101110001110000212121122211121111122121111122212111222222222221211111122122211121121222111111111111111111111111", "positions_angstrom": [[7.576, 1.0, 9.774], [1.368, 7.76, 10.078], [9.664, 6.39, 10.787], [3.056, 2.138, 5.481], [9.836, 2.84, 7.774], [6.588, 8.017, 8.73], [7.828, 7.286, 14.913], [6.633, 6.939, 7.526], [2.829, 8.246, 9.581], [5.746, 5.693, 7.038], [4.191, 4.925, 13.954], [9.728, 3.36, 6.219], [9.366, 9.901, 10.648], [5.014, 2.463, 17.22], [7.892, 8.933, 8.576], [3.4, 4.427, 12.683], [4.562, 0.267, 6.648], [6.863, 2.815, 7.714], [7.042, 4.567, 14.396], [9.402, 1.515, 12.27], [6.745, 1.98, 12.181], [6.595, 7.319, 10.173], [1.737, 2.535, 6.315], [1.404, 1.349, 7.391], [3.181, 6.99, 6.894], [0.632, 6.29, 10.184], [0.522, 5.616, 8.723], [4.098, 9.515, 7.515], [2.105, 1.322, 12.398], [4.964, 9.542, 13.154], [2.936, 9.624, 8.666], [5.341, 8.984, 8.404], [10.031, 4.957, 6.344], [1.033, 0.161, 12.013], [1.696, 6.51, 6.493], [10.261, 0.639, 11.169], [4.119, 3.799, 15.209], [3.686, 8.632, 10.937], [3.284, 7.019, 8.528], [5.412, 4.876, 8.4], [5.143, 2.558, 15.611], [0.325, 1.571, 9.953], [3.701, 6.339, 14.502], [1.871, 3.975, 7.083], [0.916, 4.756, 13.599], [6.883, 3.196, 6.119], [9.931, 2.765, 16.497], [1.792, 4.351, 12.338], [3.531, 8.483, 6.392], [1.658, 2.775, 11.908], [0.426, 2.668, 5.359], [4.391, 9.903, 11.678], [5.512, 3.273, 8.514], [0.095, 1.511, 8.346], [5.762, 5.061, 13.529], [8.114, 7.157, 13.361], [1.571, 5.293, 11.057], [7.497, 4.888, 19.011], [6.562, 4.777, 5.99], [5.577, 10.509, 10.776], [5.964, 10.452, 16.709], [8.475, 10.229, 9.306], [9.449, 0.382, 8.248], [4.343, 6.039, 6.314], [8.344, 2.953, 5.511], [6.34, 1.429, 10.713], [5.575, 2.691, 10.015], [9.342, 4.212, 16.981], [0.892, 5.282, 7.184], [4.426, 1.811, 6.272], [4.299, 2.592, 7.695], [5.72, 2.302, 5.424], [7.458, 2.117, 24.232], [0.44, 3.231, 20.586], [2.205, 0.974, 24.652], [0.235, 8.512, 20.472], [3.957, 2.124, 24.232], [5.658, 4.629, 20.964], [9.169, 0.828, 19.209], [2.202, 6.228, 24.66], [0.454, 3.377, 22.653], [9.205, 8.667, 24.601], [3.71, 4.614, 18.897], [2.224, 7.998, 17.72], [5.888, 0.864, 18.484], [5.709, 0.974, 24.655], [2.151, 9.55, 20.764], [4.123, 10.183, 19.053], [0.744, 4.32, 18.917], [7.331, 3.324, 20.327], [9.935, 1.537, 17.535], [0.452, 5.903, 22.845], [3.952, 7.378, 24.229], [2.135, 0.331, 19.029], [9.205, 10.035, 23.123], [2.094, 6.126, 18.806], [7.459, 8.762, 20.498], [3.684, 9.167, 15.478], [9.435, 5.546, 18.979], [8.891, 7.459, 19.846], [9.202, 6.226, 24.662], [0.454, 2.12, 24.232], [5.706, 10.038, 23.126], [7.536, 2.061, 18.674], [5.704, 6.23, 24.659], [0.639, 1.305, 19.965], [3.535, 6.971, 19.897], [9.35, 4.629, 20.881], [7.457, 0.652, 22.834], [5.704, 3.416, 24.606], [9.206, 3.412, 24.615], [2.204, 10.041, 23.123], [2.201, 8.669, 24.595], [0.454, 8.629, 22.642], [7.455, 7.374, 24.232], [0.454, 0.656, 22.837], [9.204, 4.784, 23.14], [7.464, 3.375, 22.653], [5.701, 8.67, 24.601], [0.898, 9.983, 15.65], [3.955, 8.63, 22.643], [7.308, 0.414, 14.258], [0.24, 8.373, 16.747], [2.175, 4.286, 21.11], [6.528, 8.229, 15.165], [4.186, 8.735, 20.48], [7.495, 10.067, 18.983], [7.459, 8.624, 22.645], [3.954, 5.902, 22.846], [2.897, 2.157, 19.401], [3.958, 0.656, 22.839], [5.705, 4.79, 23.137], [2.206, 3.415, 24.607], [0.974, 3.173, 16.123], [9.015, 2.203, 20.673], [0.762, 6.685, 20.172], [0.453, 7.376, 24.229], [9.234, 9.863, 20.99], [3.981, 3.427, 20.541], [9.203, 0.969, 24.653], [0.266, 9.563, 18.664], [7.457, 5.902, 22.845], [2.202, 4.788, 23.136], [3.956, 3.377, 22.65], [2.763, 3.313, 17.353], [5.778, 9.89, 21.106], [2.371, 5.488, 16.789], [5.565, 2.176, 20.181], [8.153, 2.017, 13.525], [9.039, 7.826, 15.835], [5.824, 9.947, 14.878], [9.224, 2.261, 15.094], [3.48, 0.747, 11.837], [8.135, 4.052, 13.326], [4.706, 6.845, 17.115], [5.927, 7.686, 19.938], [2.14, 1.363, 14.022], [10.551, 6.57, 17.667], [2.533, 10.716, 15.422], [7.777, 6.215, 11.524], [3.229, 7.271, 16.105], [2.55, 1.006, 17.104], [4.61, 1.198, 14.915], [6.603, 3.092, 15.062], [0.412, 5.326, 15.574], [5.507, 5.91, 18.904], [1.307, 7.388, 15.39], [7.473, 5.725, 15.43]]}, "notes_on_the_results": {"known_limit": "Where our DFT code holds a lanthanide's 4f shell in the core, it uses pslibrary's PAW files with an added f projector. That projector was set by agreement with VASP, so a repeat in VASP isn't wholly independent. "}, "run_times": ["melt and quench of 2 cells with the learned potential PET-MAD, 64 runs (168 atoms): 2,017 to 6,355 s each on 4 vCPUs (AMD EPYC, Intel Xeon).", "r²SCAN relaxation in our DFT code, 128 runs (168 atoms): 111 to 1,017 s each on 16 vCPUs (AMD EPYC, Intel Xeon).", "HSE06 single point in our DFT code, 4 runs (168 atoms): 610 to 1,222 s each on 16 vCPUs (AMD EPYC, Intel Xeon)."]}